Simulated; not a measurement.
{"formula": "Rb2NaZn2H5C4O14", "space_group": "P2_1/c", "property": "refractive index and optical absorption", "method": {"name": "r²SCAN+rVV10 by independent particles, moved to HSE06's gap, without excitons, local fields, phonons or spin–orbit coupling", "program": "dft", "known_error": "In our tests on 54 crystals with direct gaps over 1.2 eV, it missed the refractive index measured below the gap by 3% on average, while Abbe numbers were about a quarter too high, and absorption near the edge was often only half the measured."}, "notes": ["Local fields, which are strong in a molecule or a molecular ion, would lower the index most along its bonds, and can halve the birefringence, though they hardly changed a carbonate's.", "The onsets share the error of HSE06's gap. In our tests on 19 crystals other than halides to which it gave over 6 eV, HSE06 missed the measured gap, mostly an edge of absorption, by 0.65 eV on average, and was usually too narrow.", "The remaining notes are on the crystal's structure and ground state.", "The gap in r²SCAN+rVV10 is typically 20 to 30% too narrow, by our tests."], "structure": {"cell": {"a": 5.177, "b": 11.101, "c": 11.611, "beta": 114.47}, "sites": [["Rb", "4e", 0.044, 0.1646, 0.574], ["Na", "2a", 0, 0, 0], ["Zn", "4e", 0.3309, 0.6052, 0.2957], ["H", "2d", 0.5, 0, 0.5], ["H", "4e", 0.0588, 0.6953, 0.6832], ["H", "4e", 0.3792, 0.6664, 0.7262], ["C", "4e", 0.2879, 0.0739, 0.3182], ["C", "4e", 0.4298, 0.1235, 0.9345], ["O", "4e", 0.0583, 0.0648, 0.3336], ["O", "4e", 0.2093, 0.1622, 0.9444], ["O", "4e", 0.2498, 0.7121, 0.7535], ["O", "4e", 0.2924, 0.1138, 0.2157], ["O", "4e", 0.3302, 0.6177, 0.4667], ["O", "4e", 0.4222, 0.0874, 0.8273], ["O", "4e", 0.4729, 0.5418, 0.0905]], "relaxed_in": "r²SCAN+rVV10", "starting_structure": "a measured one from the Crystallography Open Database"}, "values": {"refractive_index_at_long_wavelengths": 1.59, "electronic_permittivity": 2.54, "refractive_index_at_589_nm": 1.61, "refractive_index_at_589_nm_by_polarisation": {"along b": 1.53, "nearly perpendicular to the ab plane": 1.64, "at 5° from a": 1.65}, "birefringence_at_long_wavelengths": 0.118, "birefringence_at_589_nm": 0.123, "abbe_number": 70, "onset_of_direct_absorption_at_1_per_μm_eV": 7.22, "onset_above_band_gap_eV": 0.89, "onset_of_direct_absorption_at_10_per_μm_eV": 7.99, "direct_absorption_at_589_nm_per_μm": 0, "efficiency_of_an_ideal_solar_cell_0.5_μm_thick_by_direct_absorption_percent": 0.0}, "ground_state": {"method": "r²SCAN+rVV10", "program": "dft", "energy_above_hull_meV_per_atom": 0, "magnetic_order": "none"}, "notes_on_the_results": {"notes": ["Every transition is moved up by 1.40 eV, which makes the least direct gap 6.33 eV, as in HSE06. That is also its band gap.", "The transition across r²SCAN+rVV10's least direct gap, at Γ, is forbidden or nearly so: its Kane energy 2|p|²/m is under 0.01 eV. The first transition at that point whose mean Kane energy is 1 eV or more lies 1.31 eV higher.", "Direct absorption that is under 1 per μm, but can still matter in a thick piece, begins at the least direct gap of 6.33 eV.", "Some polarisation reaches 1 per μm at 7.10 eV, and at 7.33 eV all of them do, a spread of 0.24 eV. The first polarisation lies at 7° from c and the last along b, 90° apart.", "Up to 13 eV, the mean ε₂, smoothed by 0.1 eV, has a peak of 4.1 at 9.1 eV."]}, "run_times": {"this_property": ["HSE06 single point with band energies (56 atoms, 8 k-points, bands at 4 k-points): 44 s on 16 vCPUs (AMD EPYC).", "r²SCAN+rVV10 single point with independent-particle optics (56 atoms, 36 k-points, 18-point k-mesh for the optics, 298 bands, k·p interpolation between the k-points): 57 s on 16 vCPUs (AMD EPYC).", "r²SCAN+rVV10 single point with independent-particle optics (56 atoms, 36 k-points, 1 k-point for the optics, 94 empty bands): 43 s on 16 vCPUs (AMD EPYC).", "Together these used 38 vCPU-minutes."]}}